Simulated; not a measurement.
{"step": "Ge–H → bare Ge + H on a nearby anion", "site": "a dangling bond on Ge, backed by three Ge", "place": "1.5 Å into the Ge from interface 2, Ge(001) under GeO₂", "stack": "GeO₂ on Ge(001)", "series": ["the step X–H → bare X + H on a nearby anion (X is the site's own atom), at the dangling bonds in a stack of GeO₂ on Ge(001)"], "model": "The clean cell has 193 atoms and is 11.4 × 11.4 Å in the plane. It repeats 18 Å of Ge and 11 Å of amorphous GeO₂, with no vacuum. In the plane the Ge has r²SCAN's lattice constant (a = 5.677 Å). The film is one small, fully bonded network of about 3.6 g/cm³, which stands in for the glass. The channel's atoms with one, two and three bonds to O number 4, 4 and 0 at interface 1, and 1, 4 and 3 at interface 2. The cell is one of 48 networks that were annealed by switching bonds under a model of springs, with six H atoms on chosen sorts of site. The learned potential PET-MAD relaxed the lowest, and r²SCAN chose among eight for a low energy, a clean gap, a small field in the channel and a usual density. The cell was aged until 47 anneals and pushes with PET-MAD proposed nothing that r²SCAN put 0.01 eV lower. r²SCAN then relaxed its atoms and its period. A real interface has many local structures, and this is only one.", "method": "Plane-wave PAW DFT in our DFT code, with waves that fade out about a cutoff of 510 eV and end at 561, the one k-point (¼, ¼, ¼) and 0.01 eV of Gaussian smearing. A model of springs sketched routes for this step, with its possible partners and the sides from which they meet. A learned potential followed those, and proposed 2 routes. The meta-GGA r²SCAN took a single point at each one's top, and relaxed the ends of the lowest 1, with all atoms free in a fixed lattice. It ran a climbing-image nudged elastic band of five inner images on 1 of them. The screened hybrid HSE06 then relaxed that route's ends and band again. The values in the double range-separated hybrid HISS are single points on HSE06's structures. The values in the GGA RPBE are single points on r²SCAN's structures. The periodic images of each stage's fitted dipole are removed by this study's own model of layered dielectrics. Every functional's start, top and end were solved with a search for lower electronic states. This is one step at one site of one model, and another mechanism can be lower. The energies have no vibrations, tunnelling or temperature.", "known_errors": "Against 10 measured activation energies of H₂'s reaction with dangling bonds and of the H's loss, with zero-point terms, HSE06 was 0.35 eV off on average (16% of their size). That missed our marks, but beat predicting no change between like cases. The others' mean misses were: HISS 0.36 eV (17%), r²SCAN 0.39 eV (18%). At the Si and Ge of a channel, its barriers counted from H₂ in the gas were on average 0.33 eV too low (21%), and its energies to free an H atom 0.48 eV too high (18%). Some of the measured barriers count from H₂ dissolved in the oxide, which could move that first error by 0.1 eV (6%) either way. Those are all in Si, SiGe, SiC or SiO₂, and no other material's, passivant's or step's energy was checked. In 162 cases drawn at random, a wider search from another seed found a top over 0.1 eV lower in r²SCAN for 11, by up to 1.05 eV (65% of its barrier). In 124 cases, VASP's r²SCAN barrier on the same structures differed by 0.01 eV on average (0.9%).", "conventions": "The reaction energy is the end's less the start's. Each is this route's own local minimum, with the reactants or the products side by side, and their lowest form can lie well under it. Atoms keep their numbers in the clean stack, but for added ones and the site's own H, which follow those, and z runs across the layers. Each near atom is given in one periodic image, so a bond may cross the cell's edge. An IAO charge is an atom's charge in our DFT code's intrinsic atomic orbitals.", "bonds_in_HSE06": {"broken": ["Ge6–H194"], "formed": ["O168–H194"]}, "barrier_eV": {"HSE06": 0.68, "HISS": 0.87, "r²SCAN": 0.64, "RPBE": 0.45}, "reverse_barrier_eV": {"HSE06": 0.22, "HISS": 0.25, "r²SCAN": 0.16, "RPBE": 0.18}, "reaction_energy_eV": {"HSE06": 0.46, "HISS": 0.63, "r²SCAN": 0.48, "RPBE": 0.27}, "agreement_of_the_functionals": {"spread_of_the_barrier": "0.42 eV, or 62% of HSE06's barrier", "all_give_the_reaction_energy_one_sign": true}, "paths": {"HSE06": {"distance_along_it_angstrom": [0.0, 0.37, 0.71, 1.07, 1.43, 1.76, 2.11], "uncorrected_energy_eV": [0.0, 0.02, 0.13, 0.38, 0.68, 0.51, 0.47], "lengths_angstrom": {"Ge6–H194": [1.53, 1.52, 1.53, 1.57, 1.78, 2.06, 2.14], "O168–H194": [2.46, 2.29, 2.03, 1.71, 1.28, 1.03, 1.01]}}, "r²SCAN": {"distance_along_it_angstrom": [0.0, 0.35, 0.71, 1.09, 1.42, 1.76, 2.06], "uncorrected_energy_eV": [0.0, 0.02, 0.13, 0.4, 0.64, 0.51, 0.49], "lengths_angstrom": {"Ge6–H194": [1.53, 1.52, 1.53, 1.57, 1.78, 2.05, 2.12], "O168–H194": [2.46, 2.29, 2.03, 1.68, 1.28, 1.04, 1.02]}}}, "hydrogen's_vibrations_in_r²SCAN": {"moving_atoms_with_all_others_held": ["H194"], "harmonic_modes_per_cm": {"start": [547, 585, 2106], "top": ["917i", 817, 1180], "end": [613, 1239, 2541]}, "zero_point_energy_to_add_eV": {"barrier": {"H": -0.077, "D": -0.054}, "reverse_barrier": {"H": -0.149, "D": -0.105}, "reaction_energy": {"H": 0.072, "D": 0.051}}}, "rates": {"about": "Estimates as (kT/h) exp(−barrier/kT), with any zero-point term above, and with no entropy or tunnelling. They are for atoms that already lie as at that end, so the supply of a reactant isn't in them. A barrier under 0.15 eV has none, nor has a path with no top between its ends, or an end that is held or that lies over a dip. The isotope ratio is from the harmonic partition functions of the modes above. An error of 0.1 eV is a factor of 18 at 125 °C, and of 6 at 400 °C.", "forward at 125 °C": {"log10_per_second": {"HSE06": 5.3, "HISS": 2.9, "r²SCAN": 5.8, "RPBE": 8.2}, "spread_in_decades": 5.3, "rate_over_that_with_D_for_every_moving_H": 2.2}, "forward at 400 °C": {"log10_per_second": {"HSE06": 8.6, "HISS": 7.2, "r²SCAN": 8.9, "RPBE": 10.4}, "spread_in_decades": 3.2, "rate_over_that_with_D_for_every_moving_H": 1.8}}, "electrons_in_HSE06": {"gap of Ge, eV": 0.67, "start": {"iao_charges": {"H194": -0.04, "Ge6": -0.02, "O168": -0.85}}, "top": {"iao_charges": {"H194": 0.2, "Ge6": -0.23, "O168": -0.76}}, "end": {"iao_charges": {"H194": 0.34, "Ge6": -0.34, "O168": -0.72}}}, "ends_in_HSE06": {"start": [{"atom": "H194", "bonds_angstrom": {"Ge6": 1.529}}, {"atom": "Ge6", "bonds_angstrom": {"H194": 1.529, "Ge16": 2.416, "Ge100": 2.418, "Ge9": 2.432}, "bond_angles_degrees": [103.4, 106.2, 107.9, 108.4, 110.9, 118.9]}, {"atom": "O168", "bonds_angstrom": {"Ge116": 1.754, "Ge128": 1.766}, "bond_angles_degrees": [139.6]}], "end": [{"atom": "H194", "bonds_angstrom": {"O168": 1.008}}, {"atom": "Ge6", "bonds_angstrom": {"Ge16": 2.438, "Ge100": 2.449, "Ge9": 2.457}, "bond_angles_degrees": [99.5, 102.9, 109.2]}, {"atom": "O168", "bonds_angstrom": {"H194": 1.008, "Ge116": 1.882, "Ge128": 1.927}, "bond_angles_degrees": [105.8, 108.6, 142.7]}]}, "near_atoms_in_HSE06_angstrom": {"start": {"H194": [-0.02, 0.21, 1.06], "O168": [0.54, 0.28, -1.34], "Ge6": [-0.99, -0.86, 1.57], "Ge128": [1.44, 1.78, -1.11], "Ge116": [-0.43, -0.53, -2.56], "O149": [-1.28, -1.82, -1.74], "Ge100": [-2.3, -1.62, -0.32], "O178": [0.18, 2.91, -1.6], "Ge3": [2.2, 2.21, 1.32], "Ge9": [0.35, -2.47, 2.79], "O176": [-3.55, -0.51, -0.85], "O140": [0.68, -1.31, -3.64], "Ge16": [-2.44, 0.37, 3.06], "O153": [-1.62, 0.41, -3.43], "O163": [2.77, 1.86, -2.27], "Ge11": [0.37, 3.17, 2.7], "Ge12": [3.12, 0.41, 2.79], "Ge7": [-3.72, 1.89, 1.69], "O160": [-3.03, -3.19, 0.01], "Ge17": [1.72, -1.03, 4.23], "Ge24": [-0.96, 1.82, 4.3], "O190": [1.41, 1.43, -4.68], "Ge109": [2.89, 2.1, -4.0]}, "top, those over 0.1 Å from the start": {"H194": [0.0, 0.0, 0.0], "O168": [0.41, 0.32, -1.17], "Ge6": [-0.84, -0.74, 1.38], "Ge100": [-2.36, -1.69, -0.25], "O140": [0.74, -1.24, -3.49], "Ge16": [-2.34, 0.37, 2.95], "O163": [2.73, 1.73, -2.28], "O160": [-3.11, -3.27, -0.04]}, "end, those over 0.1 Å from the start": {"H194": [0.18, 0.04, -0.4], "Ge6": [-0.76, -0.63, 1.4], "Ge128": [1.55, 1.91, -1.06], "Ge116": [-0.53, -0.6, -2.6], "Ge100": [-2.31, -1.64, -0.2], "Ge3": [2.24, 2.24, 1.42], "Ge9": [0.29, -2.42, 2.73], "Ge16": [-2.35, 0.34, 2.97]}}, "run_times": ["r²SCAN relaxation in our DFT code (193 atoms): 119 s on 16 vCPUs (AMD EPYC).", "r²SCAN single point with a search for lower states in our DFT code, 4 runs (193 atoms): 159 to 658 s each on 16 vCPUs (AMD EPYC, Intel Xeon).", "sketches of the reaction's routes from a model of springs: 3 s on 2 vCPUs (Intel Xeon).", "searches for saddles and their ends with a learned potential, and not DFT (193 atoms): 17 s on one shared H100.", "r²SCAN single point in our DFT code, 2 runs (193 atoms): 55 to 73 s each on 16 vCPUs (AMD EPYC).", "r²SCAN relaxation of a reaction's end in our DFT code, 2 runs (193 atoms): 263 to 411 s each on 16 vCPUs (AMD EPYC 9755, Intel Xeon Platinum 8259CL).", "r²SCAN elastic band in our DFT code (193 atoms): 798 s on 32 vCPUs (AMD EPYC 9755).", "HSE06 relaxation in our DFT code (193 atoms): 317 s on 32 vCPUs (AMD EPYC).", "HSE06 single point with a search for lower states in our DFT code (193 atoms): 48 s on one H200.", "HSE06 relaxation of a reaction's end in our DFT code (193 atoms): 168 s on 32 vCPUs (AMD EPYC).", "HSE06 relaxation of a reaction's end in our DFT code (193 atoms): 16 s on one H100.", "HSE06 elastic band in our DFT code (193 atoms): 3,903 s on 32 vCPUs (AMD EPYC 9755).", "HSE06 single point with a search for lower states in our DFT code, 3 runs (193 atoms): 43 to 44 s each on one H100.", "HISS single point with a search for lower states in our DFT code, 3 runs (193 atoms): 57 s each on one H100.", "HISS single point with a search for lower states in our DFT code (193 atoms): 60 s on one H200.", "RPBE single point with a search for lower states in our DFT code, 4 runs (193 atoms): 138 to 297 s each on 16 vCPUs (AMD EPYC, AMD EPYC 9755, Intel Xeon).", "r²SCAN displacements of hydrogen in our DFT code, 3 runs (193 atoms): 302 to 428 s each on 16 vCPUs (Intel Xeon, Intel Xeon 6975P-C)."]}